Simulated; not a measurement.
{"formula": "NiRhAl2", "space_group": "P4/mmm", "property": "optical response and colour of a metal", "method": {"name": "r²SCAN", "program": "dft", "known_error": "In our tests on 21 metals, its reflectance near 633 nm missed the measured one by 4 percentage points in the median, but by 19 to 28 in copper, TiN and AuAl₂, and in an earlier test by 38 in VN."}, "notes": ["The spectrum is that of independent particles, without local fields or spin–orbit coupling. The free electrons' damping isn't calculated, but taken as 0.1 eV. The transitions between bands are smeared by 0.1 eV, and their lifetimes, which would smooth peaks and dips, are left out.", "A reflectance is a flat surface's at normal incidence, and the colour is that of its mirror reflection in daylight. They and ε are means over polarisations. The film is free-standing and has that mean ε, and the sunlight is AM1.5G. The sphere is far smaller than the wavelength, and a value for a range is a mean over photon energy.", "The lowest plasmon is taken as the first energy at which ε₁ rises through zero with an ε₂ under 2, or under 5 if that zero is sharp. The strongest peak of energy loss can lie far higher. Over 8 eV ε₁ often grazes zero, so the plasmon can be many eV wide, and another zero could have counted. Its energy hasn't been tested against measurement."], "values": {"unscreened_plasma_energy_of_free_electrons_eV": 5.38, "least_unscreened_plasma_energy_over_polarisations_eV": 5.13, "polarisation_of_plasmon_and_onset": "none, as they are those of the mean ε", "lowest_plasmon_eV": 20.31, "interband_onset_eV": null, "reflectance_percent": {"450 nm": 39, "550 nm": 45, "633 nm": 48, "650 nm": 50}, "permittivity_at_633_nm": {"ε1": -2.1, "ε2": 11}, "interband_ε2": {"0.5 eV": 41, "0.75 eV": 34, "1 eV": 31, "1.25 eV": 22, "1.5 eV": 16, "2 eV": 10, "3 eV": 9.8, "5 eV": 5.7}, "plasmonic_quality_−ε1/ε2_at_633_nm": 0.2, "colour_CIELAB": {"L*": 73, "a*": 0, "b*": 6, "C*": 6}, "sunlight_absorbed_by_an_opaque_piece_percent": 41, "daylight_through_a_10_nm_film_percent": 38, "width_of_hyperbolic_range_eV": 0.0, "absorption_of_a_small_sphere_in_water_um2_per_um3": {"400 to 700 nm": 22, "700 to 1350 nm": 6.6}, "mean_interband_ε2_from_800_to_2500_nm": 28}, "structure": {"cell": {"a": 2.939, "c": 5.796}, "sites": [["Ni", "1a", 0, 0, 0], ["Rh", "1b", 0, 0, 0.5], ["Al", "2h", 0.5, 0.5, 0.2391]], "relaxed_in": "r²SCAN", "starting_structure": "a calculated one, made by putting other elements into a structure from the Materials Project or the Crystallography Open Database and relaxing it with the learned potential PET-OMat"}, "ground_state": {"method": "r²SCAN", "program": "dft", "energy_above_hull_meV_per_atom": 24, "magnetic_order": "none"}, "notes_on_the_results": {"notes": ["The free electrons' plasma energy is 5.38 eV (5.5 across c and 5.1 along c). The mean ε₁ first rises through zero at 2.49 eV, but with an ε₂ of 9.7 that is too damped to count as a plasmon. The lowest zero that is sharp, or has little loss, is the plasmon at 20.31 eV.", "Up to 8 eV, the mean ε₂ of the transitions between bands has a local peak of 9.4 at 5.7 eV. It is already over 1 at 0.3 eV, the lowest energy that is looked at, so no onset is given. A clear window, in which it stays under 1 just above the plasmon, is looked for only where the plasmon lies under 5 eV.", "At 633 nm, depending on the polarisation, it reflects 47% across c and 49% along c, a contrast of 2 points.", "Between 0.5 and 5 eV, a small sphere of it in water absorbs with its most prominent peak at 4.24 eV, where its cross-section for each volume is 49 μm² per μm³ and ε is 0.69 + 6.3i for the polarisation that absorbs most. The sphere's plasmon needs ε₁ near −3.5 and a small ε₂.", "From 2.32 eV to 2.52 eV, ε₁ is negative for one polarisation and positive for another, and that is the widest of several such stretches. But to count as hyperbolic it has to be larger in size than ε₂ in both, and no such range is 0.05 eV wide. Within that stretch it comes nearest at 2.46 eV, where ε is −0.54 + 10i across c and 0.49 + 9.4i along c."]}, "run_times": {"this_property": ["r²SCAN single point with independent-particle optics (4 atoms, 1,152 k-points, 48 bands, k·p interpolation between the k-points): 40 s on 4 vCPUs (AMD EPYC)."]}}